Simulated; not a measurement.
{"material": "Fm-3m HoTe(100) on P6₃/mmc C(0001)", "family": "joints between two conductors", "design": {"substrate": "C P6_3/mmc", "film": "HoTe", "fit": 1}, "method": "One abrupt interface between two stoichiometric slabs in vacuum, at 0 K, with the film strained to the substrate. Indices are on the axes of each space group's standard setting. Each crystal was relaxed beforehand in r²SCAN+rVV10 in VASP. The learned potential PET-MAD ranked its faces and endings, and with D3 chose the arrangement, and but for magnetic metals and some other magnets set the film's thinning and inner displacements and each slab's far face, which DFT holds as they are. r²SCAN+rVV10 in our DFT code (PAW, 480 eV, dipole correction) relaxed up to 6 Å on each side of the interface, and the same atoms of each slab alone, for up to three pairs of endings. The values are those of the pair with the highest work of separation less the cost of its two cuts, which is the potential's less what the bare slabs gain in DFT.", "check_against_measurements": {"summary": "The works were compared with published values for 30 pairs. The 6 pairs of solid elements, whose values rest on estimated surface energies, were 0.27 J/m² off (root mean square), but the 24 of a metal on a carbide, nitride or boride, mostly measured as liquid drops and then raised by 28% (the median by which the solid metals' calculated surface energies exceed their liquids' measured surface tensions), were 1.3 J/m² too high on average, and their differences hardly beat predicting none (1.15 against 1.26 J/m²). The work functions of 41 faces, nearly all of elements, were 0.31 eV off, and 0.11 eV too low on average. Works between other compounds, and the distance, are unchecked. About a fifth of the library was added after this comparison: most of its magnets, ordered alloys and semimetals, every crystal of over 24 atoms, and those with Pr, Nd or a noble gas.", "properties": {"work of separation": {"bar": "missed, with an error in a change of 1.18 J/m², against a bar of 0.45 and 1.44 for predicting no change", "least_change_taken_as_resolved": "1.45 J/m²"}, "contact potential": {"bar": "missed, with an error in a change of 0.41 eV, against a bar of 0.30 and 0.82 for predicting no change", "least_change_taken_as_resolved": "0.45 eV"}}}, "known_limit": "Where our DFT code holds a lanthanide's 4f shell in the core, it uses pslibrary's PAW files with an added f projector. That projector was set by agreement with VASP, so a repeat in VASP isn't wholly independent.", "warnings": ["The 4f electrons of Ho are held in the core, as for a trivalent atom, by pslibrary's PAW files with an added f projector that was set by agreement with VASP.", "Nothing tests how far the two crystals would react in time, or whether this interface could be grown. Other faces, endings or oxygen contents can give very different values."], "caution": "Some of these results are doubtful; see the notes after them.", "substrate": {"formula": "C", "space_group": "P6_3/mmc", "lattice_lengths_A": [2.456, 2.456, 6.64], "face": "(0001)", "cells_in_the_ending": 1, "outer_planes_before_relaxing": "C₂, C₂ at 3.3 Å", "bare_work_function_eV": 4.3}, "film": {"formula": "HoTe", "space_group": "Fm-3m", "lattice_lengths_A": [6.089, 6.089, 6.089], "face": "(100)", "cells_in_the_ending": 1, "outer_planes_before_relaxing": "HoTe, HoTe at 3.0 Å", "on_the_relaxed_bare_face": "each element's outermost atom lies at a depth of 0.0 Å for Te and 0.8 Å for Ho", "note": "The lattice lengths are the unstrained crystal's, and the bare levels the strained film's.", "bare_work_function_eV": 3.37}, "fit": "4 cells of HoTe(100) on 14 of C(0001), with [011] along [1-100], in 73.1 Å² and 144 atoms; the film is strained by −0.2% and −1.2% in the plane and +0.4% along its normal", "values": {"work_of_separation_J_per_m2": 0.5, "shortest_distance_across_A": 2.52, "contact_potential_eV": -0.93}, "standard_errors": {"contact_potential_eV": 0.19}, "definitions": {"work_of_separation_J_per_m2": "The energy to part the interface into two relaxed slabs, with the film still strained.", "shortest_distance_across_A": "The shortest distance between an atom of the substrate and one of the film.", "contact_potential_eV": "The film's work function less the substrate's, on the bare faces that join.", "standard_errors": "Rough allowances for tied endings, a field in a slab, charge in r²SCAN's bands or a semimetal's gap on the k-mesh. They aren't statistical, and leave out the method's own error."}, "search": ["the learned potential PET-MAD, with D3's dispersion, relaxed 32 placings, and has a work of separation of −0.09 J/m² for this one", "C ends, before relaxing and in one cell of its face, in C₂, C₂ at 3.3 Å", "HoTe ends, before relaxing and in one cell of its face, in HoTe, HoTe at 3.0 Å", "the potential has no spin, and was given Y in place of Ho"], "other_endings": [], "bonding": "shortest distance across 2.52 Å (Ho–C, the film's atom first); contacts within 1.17 times their covalent radii and 0.7 Å of both atoms' shortest: Ho–C 32.8 per nm² at 2.52–2.99 Å", "structure": {"cell_A": [[0.0, 4.254, 0.0], [-17.192, 0.0, 0.0], [0.0, 0.0, 38.4]], "symbols": "C C C C C C C C C C C C C C C C C C C C C C C C C C C C C C C C C C C C C C C C C C C C C C C C C C C C C C C C C C C C C C C C C C C C C C C C C C C C C C C C C C C C C C C C C C C C C C C C C C C C C C C C C C C C C C C C Ho Te Ho Te Ho Te Ho Te Ho Te Ho Te Ho Te Ho Te Ho Te Ho Te Ho Te Ho Te Ho Te Ho Te Ho Te Ho Te", "substrate_atoms": 112, "positions_from_the_learned_potential_A": [[-14.76, 4.25, 7.4], [-14.76, 1.41, 7.4], [-14.74, 4.25, 10.9], [-13.51, 0.71, 10.9], [-14.7, 4.23, 14.39], [-14.7, 1.39, 14.39], [-14.68, 4.2, 17.75], [-13.46, 0.66, 17.67], [-15.98, 2.12, 7.4], [-15.98, 3.54, 7.4], [-15.97, 2.12, 10.9], [-14.74, 2.83, 10.9], [-15.93, 2.1, 14.44], [-15.93, 3.52, 14.44], [-15.91, 2.08, 17.92], [-14.68, 2.78, 17.75], [-12.3, 4.25, 7.4], [-12.3, 1.41, 7.4], [-12.29, 4.25, 10.9], [-11.06, 0.71, 10.9], [-12.25, 4.23, 14.31], [-12.25, 1.39, 14.32], [-12.23, 4.2, 17.66], [-11.0, 0.65, 17.69], [-13.53, 2.12, 7.4], [-13.53, 3.54, 7.4], [-13.51, 2.12, 10.9], [-12.29, 2.83, 10.9], [-13.48, 2.1, 14.34], [-13.48, 3.52, 14.34], [-13.46, 2.06, 17.67], [-12.23, 2.78, 17.66], [-9.84, 4.25, 7.4], [-9.84, 1.41, 7.4], [-9.83, 4.25, 10.9], [-8.6, 0.71, 10.9], [-9.79, 4.23, 14.31], [-9.79, 1.39, 14.31], [-9.77, 4.2, 17.65], [-8.55, 0.66, 17.66], [-11.07, 2.12, 7.4], [-11.07, 3.54, 7.4], [-11.06, 2.12, 10.9], [-9.83, 2.83, 10.9], [-11.02, 2.1, 14.3], [-11.02, 3.52, 14.3], [-11.0, 2.08, 17.7], [-9.77, 2.78, 17.65], [-7.39, 4.25, 7.4], [-7.39, 1.41, 7.4], [-7.37, 4.25, 10.9], [-6.15, 0.71, 10.9], [-7.34, 4.23, 14.37], [-7.34, 1.39, 14.37], [-7.33, 4.2, 17.73], [-6.1, 0.65, 17.89], [-8.62, 2.12, 7.4], [-8.62, 3.54, 7.4], [-8.6, 2.12, 10.9], [-7.37, 2.83, 10.9], [-8.56, 2.1, 14.34], [-8.56, 3.52, 14.33], [-8.55, 2.06, 17.65], [-7.33, 2.78, 17.73], [-4.93, 4.25, 7.4], [-4.93, 1.41, 7.4], [-4.92, 4.25, 10.9], [-3.69, 0.71, 10.9], [-4.88, 4.23, 14.47], [-4.88, 1.39, 14.47], [-4.88, 4.2, 17.99], [-3.64, 0.66, 18.09], [-6.16, 2.12, 7.4], [-6.16, 3.54, 7.4], [-6.15, 2.12, 10.9], [-4.92, 2.83, 10.9], [-6.11, 2.1, 14.42], [-6.11, 3.52, 14.42], [-6.1, 2.08, 17.89], [-4.88, 2.78, 18.0], [-2.48, 4.25, 7.4], [-2.48, 1.41, 7.4], [-2.46, 4.25, 10.9], [-1.23, 0.71, 10.9], [-2.42, 4.23, 14.54], [-2.42, 1.39, 14.54], [-2.41, 4.21, 18.17], [-1.17, 0.66, 18.11], [-3.7, 2.12, 7.4], [-3.7, 3.54, 7.4], [-3.69, 2.12, 10.9], [-2.46, 2.83, 10.9], [-3.65, 2.1, 14.52], [-3.65, 3.52, 14.52], [-3.65, 2.07, 18.1], [-2.41, 2.77, 18.17], [-0.02, 4.25, 7.4], [-0.02, 1.41, 7.4], [-0.01, 4.25, 10.9], [-15.97, 0.71, 10.9], [-17.16, 4.23, 14.49], [-17.16, 1.39, 14.48], [-17.13, 4.2, 18.02], [-15.91, 0.65, 17.91], [-1.25, 2.12, 7.4], [-1.25, 3.54, 7.4], [-1.23, 2.12, 10.9], [-0.01, 2.83, 10.9], [-1.2, 2.1, 14.52], [-1.2, 3.52, 14.52], [-1.17, 2.07, 18.11], [-17.13, 2.78, 18.02], [-0.25, 1.37, 30.25], [-2.4, 3.49, 31.0], [-2.4, 3.49, 27.89], [-0.25, 1.37, 27.27], [-0.22, 1.36, 24.32], [-2.39, 3.49, 24.2], [-2.41, 3.5, 20.91], [-0.18, 1.37, 21.32], [-13.14, 1.37, 30.25], [-15.29, 3.49, 31.0], [-15.29, 3.49, 27.89], [-13.14, 1.37, 27.27], [-13.13, 1.36, 24.21], [-15.27, 3.49, 24.34], [-15.42, 3.49, 20.22], [-13.15, 1.36, 21.09], [-8.85, 1.37, 30.25], [-11.0, 3.49, 31.0], [-11.0, 3.49, 27.89], [-8.85, 1.37, 27.27], [-8.85, 1.36, 24.2], [-10.99, 3.49, 24.34], [-11.0, 3.49, 20.04], [-8.83, 1.36, 21.09], [-4.55, 1.37, 30.25], [-6.7, 3.49, 31.0], [-6.7, 3.49, 27.89], [-4.55, 1.37, 27.27], [-4.57, 1.36, 24.32], [-6.71, 3.49, 24.37], [-6.57, 3.49, 20.18], [-4.63, 1.37, 21.32]], "relaxed_positions_A": [[-14.76, 4.25, 7.4], [-14.76, 1.41, 7.4], [-14.74, 4.25, 10.9], [-13.51, 0.71, 10.9], [-14.75, 4.33, 14.3], [-14.76, 1.49, 14.3], [-14.82, 4.33, 17.62], [-13.6, 0.79, 17.53], [-15.98, 2.12, 7.4], [-15.98, 3.54, 7.4], [-15.97, 2.12, 10.9], [-14.74, 2.83, 10.9], [-15.98, 2.2, 14.33], [-15.98, 3.62, 14.33], [-16.05, 2.21, 17.83], [-14.82, 2.91, 17.62], [-12.3, 4.25, 7.4], [-12.3, 1.41, 7.4], [-12.29, 4.25, 10.9], [-11.06, 0.71, 10.9], [-12.3, 4.33, 14.24], [-12.3, 1.49, 14.24], [-12.38, 4.33, 17.52], [-11.14, 0.78, 17.55], [-13.53, 2.12, 7.4], [-13.53, 3.54, 7.4], [-13.51, 2.12, 10.9], [-12.29, 2.83, 10.9], [-13.52, 2.2, 14.26], [-13.53, 3.62, 14.27], [-13.6, 2.2, 17.54], [-12.37, 2.91, 17.53], [-9.84, 4.25, 7.4], [-9.84, 1.41, 7.4], [-9.83, 4.25, 10.9], [-8.6, 0.71, 10.9], [-9.84, 4.33, 14.21], [-9.84, 1.49, 14.2], [-9.91, 4.33, 17.45], [-8.69, 0.79, 17.42], [-11.07, 2.12, 7.4], [-11.07, 3.54, 7.4], [-11.06, 2.12, 10.9], [-9.83, 2.83, 10.9], [-11.07, 2.2, 14.22], [-11.07, 3.62, 14.22], [-11.14, 2.2, 17.55], [-9.91, 2.91, 17.45], [-7.39, 4.25, 7.4], [-7.39, 1.41, 7.4], [-7.37, 4.25, 10.9], [-6.15, 0.71, 10.9], [-7.38, 4.33, 14.21], [-7.39, 1.49, 14.21], [-7.47, 4.33, 17.45], [-6.24, 0.78, 17.56], [-8.62, 2.12, 7.4], [-8.62, 3.54, 7.4], [-8.6, 2.12, 10.9], [-7.37, 2.83, 10.9], [-8.61, 2.2, 14.2], [-8.61, 3.62, 14.2], [-8.68, 2.2, 17.42], [-7.46, 2.91, 17.45], [-4.93, 4.25, 7.4], [-4.93, 1.41, 7.4], [-4.92, 4.25, 10.9], [-3.69, 0.71, 10.9], [-4.93, 4.33, 14.25], [-4.93, 1.49, 14.25], [-5.0, 4.33, 17.54], [-3.78, 0.79, 17.55], [-6.16, 2.12, 7.4], [-6.16, 3.54, 7.4], [-6.15, 2.12, 10.9], [-4.92, 2.83, 10.9], [-6.16, 2.2, 14.23], [-6.16, 3.62, 14.23], [-6.24, 2.21, 17.56], [-5.0, 2.91, 17.54], [-2.48, 4.25, 7.4], [-2.48, 1.41, 7.4], [-2.46, 4.25, 10.9], [-1.23, 0.71, 10.9], [-2.48, 4.33, 14.31], [-2.47, 1.49, 14.31], [-2.55, 4.33, 17.64], [-1.33, 0.78, 17.84], [-3.7, 2.12, 7.4], [-3.7, 3.54, 7.4], [-3.69, 2.12, 10.9], [-2.46, 2.83, 10.9], [-3.7, 2.2, 14.28], [-3.7, 3.62, 14.28], [-3.78, 2.2, 17.56], [-2.55, 2.91, 17.64], [-0.02, 4.25, 7.4], [-0.02, 1.41, 7.4], [-0.01, 4.25, 10.9], [-15.97, 0.71, 10.9], [-17.21, 4.33, 14.34], [-17.21, 1.49, 14.34], [-17.28, 4.33, 17.87], [-16.04, 0.78, 17.83], [-1.25, 2.12, 7.4], [-1.25, 3.54, 7.4], [-1.23, 2.12, 10.9], [-0.01, 2.83, 10.9], [-1.24, 2.2, 14.34], [-1.25, 3.62, 14.34], [-1.33, 2.21, 17.84], [-17.28, 2.91, 17.87], [-0.11, 1.48, 29.87], [-2.26, 3.61, 30.62], [-2.26, 3.61, 27.51], [-0.11, 1.48, 26.88], [-0.11, 1.48, 24.0], [-2.27, 3.61, 24.01], [-2.05, 3.62, 20.01], [-0.1, 1.49, 21.04], [-13.0, 1.48, 29.87], [-15.15, 3.61, 30.62], [-15.15, 3.61, 27.51], [-13.0, 1.48, 26.88], [-13.0, 1.48, 23.87], [-15.15, 3.61, 24.03], [-15.35, 3.62, 19.99], [-13.06, 1.49, 20.86], [-8.71, 1.48, 29.87], [-10.86, 3.61, 30.62], [-10.86, 3.61, 27.51], [-8.71, 1.48, 26.88], [-8.71, 1.48, 23.83], [-10.85, 3.61, 24.07], [-10.94, 3.62, 19.74], [-8.71, 1.48, 20.78], [-4.41, 1.48, 29.87], [-6.56, 3.61, 30.62], [-6.56, 3.61, 27.51], [-4.41, 1.48, 26.88], [-4.42, 1.48, 23.88], [-6.57, 3.61, 24.06], [-6.46, 3.62, 19.74], [-4.35, 1.49, 20.86]], "largest_force_eV_per_A": 0.14}, "notes_on_the_results": {"warnings": ["C has few states at its Fermi level, which its faces, strain or doping can therefore move, and it's calculated without spin–orbit coupling. On this k-mesh its slab shows a gap of 0.38 eV, within which that level is unsure, and the standard errors allow half of it.", "In the joined cell, through much of the slab of HoTe, some distances between neighbours have changed by about 0.4 Å beyond any strain, so it may no longer have the structure that is named."]}, "run_times": ["structure search with the learned potential PET-MAD and D3 (144 atoms): 693 s on 16 vCPUs (AMD EPYC).", "r²SCAN+rVV10 relaxation of a slab in our DFT code, 4 runs (32 to 144 atoms): 80 to 991 s each on 16 vCPUs (Intel Xeon).", "r²SCAN+rVV10 single point of a slab in our DFT code (144 atoms): 204 s on 60 vCPUs (Intel Xeon).", "r²SCAN+rVV10 single point of a slab in our DFT code, 2 runs (32 to 112 atoms): 120 to 189 s each on 16 vCPUs (Intel Xeon)."]}